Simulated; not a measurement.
{"formula": "SnGe2Te3", "space_group": "P-3m1", "property": "spin–orbit splittings at the band edges", "method": {"name": "r²SCAN with spin–orbit coupling", "program": "dft", "known_error": "In our tests on 11 semiconductors with no atom heavier than tellurium, r²SCAN's split-off energies were typically 5% under the measured ones (in Carrier and Wei, arXiv:cond-mat/0403409), while its gaps are usually too narrow, and its spin splittings have had only one test against measurement (Sakano et al., arXiv:1205.3005)."}, "notes": ["The bands, and so the gap, were made self-consistent with spin–orbit coupling, with no atom moved."], "caution": "The crystal's structure or ground state is in some doubt; see the notes after the results.", "values": {"r²SCAN_gap_without_the_coupling_eV": 0.05, "r²SCAN_gap_with_the_coupling_eV": 0.0}, "structure": {"cell": {"a": 4.282, "c": 10.522}, "sites": [["Sn", "1a", 0, 0, 0], ["Ge", "2d", "1/3", "2/3", 0.3409], ["Te", "1b", 0, 0, 0.5], ["Te", "2d", "1/3", "2/3", 0.8185]], "relaxed_in": "r²SCAN+rVV10", "starting_structure": "a calculated one from the Open Quantum Materials Database"}, "ground_state": {"method": "r²SCAN+rVV10", "program": "dft", "energy_above_hull_meV_per_atom": 36, "magnetic_order": "none"}, "notes_on_the_results": {"notes": ["With the coupling any gap is under 0.05 eV in this functional, so there are no band edges to tell of.", "HSE06 with the coupling keeps a gap, of 0.09 eV.", "The remaining notes are on the crystal's structure and ground state.", "In r²SCAN+rVV10, a gap as narrow as this crystal's is often half the real one, or less."]}, "run_times": {"this_property": ["r²SCAN single point, 2 runs (6 atoms): 5 s (81 k-points) and 8 s (243 k-points) on 4 vCPUs (AMD EPYC).", "r²SCAN single point with band energies, 4 runs (6 atoms, 144 k-points): from 7 s (bands at 11 k-points) to 11 s (bands at 88 k-points) on 4 vCPUs (AMD EPYC), summing to 36 s.", "r²SCAN+SOC single point with band energies (6 atoms, 144 k-points, with a search for the band edges over many further k-points): 17 s on 16 vCPUs (AMD EPYC).", "Together these used 7.8 vCPU-minutes."]}}